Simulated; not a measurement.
{"formula": "Ca3Ge4", "space_group": "P6_3/m", "property": "point defect", "of": {"defect": "C on Ge's site", "site": ["Ge", "2d", "2/3", "1/3", 0.25]}, "method": {"name": "HSE06 supercell at one k-point, with the atoms held where r²SCAN left them after a search in PBEsol, and corrected for its size", "program": "VASP 6.6.1, with our DFT code for the band gap and the permittivities, and pydefect 0.10.1 for the correction"}, "notes": ["An electron that might trap itself beside it wasn't sought. Only the nearest neighbours are listed, so longer bonds may be left out."], "caution": "The crystal's structure or ground state is in some doubt; see the notes after the results.", "values": {"host_band_gap_eV": 0.7, "stable_charges": [0], "transition_levels": []}, "structure": {"cell": {"a": 8.711, "c": 15.166}, "sites": [["Ca", "2a", 0, 0, 0.25], ["Ca", "2b", 0, 0, 0], ["Ca", "2c", "1/3", "2/3", 0.25], ["Ca", "12i", 0.0914, 0.4252, 0.5997], ["Ge", "2d", "2/3", "1/3", 0.25], ["Ge", "4f", "1/3", "2/3", 0.0526], ["Ge", "6h", 0.3697, 0.0563, 0.25], ["Ge", "12i", 0.0897, 0.3462, 0.1049]], "relaxed_in": "r²SCAN", "starting_structure": "a calculated one from the Materials Project"}, "ground_state": {"method": "r²SCAN", "program": "our DFT code", "energy_above_hull_meV_per_atom": 13, "magnetic_order": "none"}, "notes_on_the_results": {"notes": ["Charges from +2 to −2 were calculated, in a supercell of 126 atoms whose images lie 15.1 Å apart. There, at one mean-value k-point, away from Γ, VASP relaxed 19 defect structures with PBEsol, and then, with r²SCAN, the best at each charge that the defect held. A relaxation stops, often at its first step in the second functional, once it is predicted to gain under 4 meV more in the first or 8 meV in the second, and that gain is counted. One that runs out of steps may have up to 50 meV left. The size correction (after Kumagai and Oba) uses a static permittivity of 26 to 30 by axis, from our DFT code's perturbation theory with r²SCAN. That functional gives this crystal a direct gap of only 0.53 eV, so the permittivity is a rough one, from a coarse k-mesh that avoids the points of high symmetry. Of three sites it is on the one that is lowest at a charge of 0, by 0.26 and 0.37 eV in PBEsol. Its other charges were started only there, and on another site its levels may differ. Of the four sites that Ge has, only three were calculated.", "VASP then ran HSE06 on two of the defect's structures and on the perfect cell, with the atoms held. Those are the states that were stable in r²SCAN or might become so, and the hybrid hasn't tested any other charge. The valence-band top is the perfect cell's highest level, moved by r²SCAN's step from its k-point to the true top, and the gap of 0.7 eV is HSE06's by our DFT code.", "The defect is neutral at every Fermi level, with no level found in the gap. No positive state was found to be stable in the gap. No negative state was found to be stable in the gap (though the crossing (0/−2) lies only 0.09 eV inside the conduction band).", "Counting from the valence-band top, the study from r²SCAN's energies, in the same gap, has no level in the gap.", "At a charge of 0, it has 3 Ge at 2.11 Å, where Ge had 3 Ge at 2.50 Å.", "The remaining notes are on the crystal's structure and ground state.", "Learned potentials relaxed some other structures of this formula and put them higher, and DFT didn't calculate them, so one may still be lower.", "In r²SCAN, a gap as narrow as this crystal's is often half the real one, or less."], "on_the_method": {"known_error": "This sort of defect wasn't checked systematically, but donors' levels deeper than 0.1 eV were 0.3 eV from measured ones on average, and anion vacancies' 0.5 eV."}}, "run_times": {"this_property": ["Our DFT code, r²SCAN single point (42 atoms, 18 k-points): 36 s on 4 vCPUs (Intel Xeon).", "Our DFT code, HSE06 single point with band energies (42 atoms, 2×2×2 k-mesh, bands at 3 k-points): 6.2 min on 32 vCPUs (Intel Xeon).", "Our DFT code, r²SCAN single point with band energies (42 atoms, 32 k-points, bands at 4 k-points): 17 s on 16 vCPUs (AMD EPYC).", "Our DFT code, r²SCAN DFPT permittivity and Born charges with their ground state (42 atoms, 18 k-points): 22 min on 16 vCPUs (AMD EPYC).", "Our DFT code, r²SCAN DFPT Γ-point phonons with their ground state (42 atoms, 18 k-points): 5.1 h on 16 vCPUs (AMD EPYC).", "pydefect, finite-size charge corrections, 17 runs: 2 to 4 s each on 4 vCPUs, summing to 48 s.", "Its runs, timed or not, include those on the perfect crystal, and the semilocal search for the defect's structures."]}}